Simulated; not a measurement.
{"formula": "Ba3GeO", "space_group": "I4/mcm", "property": "orbital make-up of the electronic states", "method": {"name": "r²SCAN+rVV10, with Löwdin's projections of the states", "program": "our DFT code", "known_error": "In our tests on 61 crystals, our DFT code and VASP agreed within 0.05 eV on a centre and 1 point on a share nine times in ten, but another choice of orbitals often changes a share by 10 to 60% of itself, and typically moves a centre by 0.1 eV, or by 0.3 for an early metal's d and 0.7 for a metal's p."}, "notes": ["Our DFT code projects the states on free atoms' orbitals, made orthogonal by Löwdin's method, and our own script averages over energy, so counts and shares are approximate.", "A shell's centre is the mean energy of the middle 80% of its filled states, over all its element's atoms, and its marks are the means around their 10% and 90% points. Its count includes its share of the bonds, so a formally empty shell has one too.", "What a shell has below the lowest energy that is counted, as in the 2s bands of N, O and F, is left out, so its count can be short.", "Energies are from the valence-band top, and states are counted down to −12 eV, or −17 for Ba 5p and Ge 4s. A shell may have gaps between its marks, so its centre is a mean and needn't be a level. Weight in a distant band can pull a mark far out, and the centre too.", "The shares of the highest filled and the lowest empty state are means over any states that are degenerate with them. Those within 0.3 eV can differ, since a flatter band nearby can outweigh that state.", "The rest of the states lies in shells that aren't named, such as most elements' outer s, or in no orbital, as between the atoms. Most metals' empty p shells aren't projected on, so their neighbours' counts and shares take in part of that weight.", "The empty d shell of Ba is projected on for the shares, and not for the counts.", "The d shell of Ba is wide enough to take in part of the neighbours' states, so its weight in the filled states can be too high.", "These states are calculated without spin–orbit coupling, which would split Ba 5p."], "caution": "The crystal's structure or ground state is in some doubt; see the notes after the results.", "structure": {"cell": {"a": 7.524, "c": 10.747}, "sites": [["Ba", "4a", 0, 0, 0.25], ["Ba", "8h", 0.1987, 0.6987, 0], ["Ge", "4b", 0, 0.5, 0.25], ["O", "4c", 0, 0, 0]], "relaxed_in": "r²SCAN+rVV10", "starting_structure": "a calculated one from the Open Quantum Materials Database"}, "values": {"filled_shells": {"Ba 5p": {"electrons_per_atom": 5.9, "centre_eV": -13.98, "lower_mark_eV": -14.6, "upper_mark_eV": -13.6}, "Ge 4s": {"electrons_per_atom": 1.7, "centre_eV": -7.14, "lower_mark_eV": -7.3, "upper_mark_eV": -7.1}, "Ge 4p": {"electrons_per_atom": 4.2, "centre_eV": -0.98, "lower_mark_eV": -1.6, "upper_mark_eV": -0.5}, "O 2p": {"electrons_per_atom": 5.3, "centre_eV": -3.79, "lower_mark_eV": -4.4, "upper_mark_eV": -3.2}}, "shares_within_0.3_eV_of_the_valence_band_top_percent": {"Ge 4p": 70, "Ba 5d": 22, "the rest": 7}, "shares_within_0.3_eV_of_the_conduction_band_bottom_percent": {"Ba 5d": 84, "Ge 4p": 8, "the rest": 7}, "shares_of_the_highest_filled_state_percent": {"Ge 4p": 82, "Ba 5d": 12, "the rest": 5}, "shares_of_the_lowest_empty_state_percent": {"Ba 5d": 89, "the rest": 10}}, "ground_state": {"method": "r²SCAN+rVV10", "program": "our DFT code", "energy_above_hull_meV_per_atom": 9, "magnetic_order": "none"}, "notes_on_the_results": {"notes": ["The highest energy at which Ba 5p holds most of the states is −13.49 eV, and the next band begins 5.95 eV above that.", "The remaining notes are on the crystal's structure and ground state.", "The crystal lies 9 meV per atom above another structure of this formula, one from the Materials Project in space group Pnma.", "In r²SCAN+rVV10, a gap as narrow as this crystal's is often half the real one, or less."]}, "run_times": {"this_property": ["Our DFT code, r²SCAN+rVV10 single point with density of states, 2 runs (10 atoms, 6×6×6 k-mesh, 11×11×11 k-mesh for the density of states): 20 to 23 s each on 16 vCPUs (AMD EPYC).", "Of these, the runs added for the analysis of the shells (methods run: r²SCAN+rVV10) used 5.3 vCPU-minutes.", "Of these, the runs added for the analysis of the band edges (methods run: r²SCAN+rVV10) used 6.1 vCPU-minutes.", "A calculation may also rest on runs that weren't added for it."]}}